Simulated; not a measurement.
{"formula": "Hf3O3N2", "space_group": "Cm", "property": "effective masses", "method": {"name": "r²SCAN without spin–orbit coupling or phonons, as the bare bands' conductivity masses, averaged over each edge's carriers at 300 K", "program": "The DFT code and BoltzTraP2 26.3.1", "known_error": "In our tests against HSE06 with spin–orbit coupling, r²SCAN's mean masses were 8% off for the electrons of 12 semiconductors and 13% off for the holes of nine, which were mostly too light."}, "notes": ["A carrier's mass is the harmonic mean over directions.", "The distance to the next band is the least at one k-point, among the states within 0.1 eV of the edge.", "Coordinates of k are in the reciprocal axes of the conventional cell.", "The remaining notes are on the crystal's structure and ground state.", "The gap in r²SCAN is typically 20 to 30% too narrow, by our tests."], "caution": "The crystal's structure or ground state is in some doubt; see the notes after the results.", "structure": {"cell": {"a": 10.465, "b": 4.037, "c": 10.541, "beta": 90.37}, "sites": [["Hf", "2a", 0, 0, 0], ["Hf", "2a", 0.0023, 0, 0.3781], ["Hf", "2a", 0.0527, 0, 0.6809], ["Hf", "2a", 0.6685, 0, 0.1891], ["Hf", "2a", 0.7135, 0, 0.5004], ["Hf", "2a", 0.7164, 0, 0.8716], ["O", "2a", 0.1076, 0, 0.1846], ["O", "2a", 0.1689, 0, 0.866], ["O", "2a", 0.8147, 0, 0.3211], ["O", "2a", 0.8191, 0, 0.0563], ["O", "2a", 0.9043, 0, 0.5531], ["O", "2a", 0.9083, 0, 0.8248], ["N", "2a", 0.1591, 0, 0.5114], ["N", "2a", 0.5566, 0, 0.3553], ["N", "2a", 0.5621, 0, 0.0102], ["N", "2a", 0.6225, 0, 0.6931]], "relaxed_in": "r²SCAN", "starting_structure": "a calculated one from the Alexandria database"}, "values": {"electron_mass_mₑ": 1.1, "electron_masses_by_direction_mₑ": {"along b": 0.4, "at 28° from the normal to the ab plane": 4.3, "at 28° from a": 7.9}, "electron_density_of_states_mass_mₑ": 2.5, "effective_density_of_conduction_states_at_300_K_per_cm3": 9.7e+19, "conduction_bottom_at": "zone-boundary point k = (1, 0, 0)", "distance_to_the_next_conduction_band_eV": 0.16, "hole_mass_mₑ": 1.7, "hole_masses_by_direction_mₑ": {"along b": 0.66, "at 26° from c": 6.2, "at 26° from the normal to the bc plane": 21}, "hole_density_of_states_mass_mₑ": 5.5, "effective_density_of_valence_states_at_300_K_per_cm3": 3.2e+20, "valence_top_at": "near k = (0.01, 0.19, −0.45)", "distance_to_the_next_valence_band_eV": 0.06}, "ground_state": {"method": "r²SCAN", "program": "dft", "energy_above_hull_meV_per_atom": 20, "magnetic_order": "none"}, "notes_on_the_results": {"notes": ["The remaining notes are on the crystal's structure and ground state.", "The crystal lies 20 meV per atom above another structure of this formula, one from our own calculations in space group Cmc2_1."]}, "run_times": {"this_property": ["r²SCAN single point with band energies, 5 runs (16 atoms, 48 k-points): from 17 s (bands at 72 k-points) to 56 s (bands at 320 k-points) on 16 vCPUs (AMD EPYC), summing to 3.0 min.", "r²SCAN single point with band energies (16 atoms, 48 k-points, bands at 1 k-point): 15 s on 4 vCPUs (AMD EPYC).", "BoltzTraP2, band interpolation and Boltzmann transport (16 atoms, 4 bands, 586 irreducible k-points): 6 s on 4 vCPUs (AMD EPYC).", "Together these used 50 vCPU-minutes."]}}